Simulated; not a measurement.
{"formula": "C6H3Li2N3O7", "space_group": "P2_1", "property": "Seebeck coefficient against doping and temperature", "of": {"carriers": "electrons"}, "method": {"name": "Boltzmann equation at a constant relaxation time, on HSE06's bands with spin–orbit coupling, as our own script fitted them to its levels and r²SCAN's", "program": "The DFT code and BoltzTraP2 26.3.1", "known_error": "In our only tests with gaps over 1 eV in r²SCAN, on three oxides and TiCoSb, whose gaps reach 2.2 eV, it fell short of all 14 measured coefficients, typically by a third. Our checks add no k-points between the lines that a note describes, so a value can occasionally be off by several times what they show, above all where many bands cross near an edge, as in a supercell."}, "notes": ["Each mass is that of one parabolic band with as many electrons and the same conductivity or Seebeck coefficient.", "While one sign of carrier conducts, the coefficient depends on how the relaxation time changes with energy, and not on its length. The second set of values has scattering in proportion to the density of states, which in doped crystals missed measurements by more, nearly always falling short, and sometimes had the wrong sign.", "The highest power factor is sought among the dopings of 10¹⁷ to 10²¹ per cm³ that give the coefficient the carriers' own sign, and leave the Fermi level within 0.5 eV of the gap.", "Doping only moves the Fermi level in the static crystal's bands, which is crude at 10²¹ per cm³. Phonon drag and polarons are left out, and whether the crystal can be so doped or so heated isn't calculated.", "The remaining notes are on the crystal's structure and ground state.", "The gap in r²SCAN+rVV10 is typically 20 to 30% too narrow, by our tests."], "caution": "Some of these results are doubtful; see the notes after them.", "structure": {"cell": {"a": 4.637, "b": 15.447, "c": 5.984, "beta": 96.22}, "sites": [["Li", "2a", 0.1692, 0, 0.3032], ["Li", "2a", 0.2663, 0.9301, 0.8617], ["C", "2a", -0.0008, 0.261, 0.0615], ["C", "2a", 0.1037, 0.1764, 0.1024], ["C", "2a", 0.0597, 0.3234, 0.8754], ["C", "2a", 0.1444, 0.6689, 0.5857], ["C", "2a", 0.2541, 0.7518, 0.6304], ["C", "2a", 0.2954, 0.1227, 0.9631], ["O", "2a", 0.0812, 0.8911, 0.1407], ["O", "2a", -0.0097, 0.4705, 0.4049], ["O", "2a", 0.3112, 0.0446, 1.0066], ["O", "2a", 0.2507, 0.3038, 0.744], ["O", "2a", 0.4282, 0.1602, 0.8147], ["O", "2a", 0.3659, 0.4154, 0.2729], ["O", "2a", 0.4146, 0.491, 0.5815], ["N", "2a", -0.0278, 0.6321, 0.7203], ["N", "2a", 0.1824, 0.7961, 0.8049], ["N", "2a", 0.2616, 0.4588, 0.4197], ["H", "2a", 0.2006, 0.6321, 0.4426], ["H", "2a", 0.3428, 0.2367, 0.7814], ["H", "2a", 0.4002, 0.7832, 0.5257]], "relaxed_in": "r²SCAN+rVV10", "starting_structure": "a measured one from the Crystallography Open Database"}, "values": {"net_doping_per_cm3": [1e+18, 1e+19, 1e+20, 1e+21], "seebeck_coefficient_microvolt_per_K": {"300 K": [-677, -479, -282, -100], "600 K": [-744, -545, -347, -153], "900 K": [-775, -576, -378, -179]}, "seebeck_coefficient_with_scattering_by_density_of_states_microvolt_per_K": {"300 K": [-648, -450, -253, -62], "600 K": [-708, -510, -312, -115], "900 K": [-745, -546, -348, -150]}, "seebeck_coefficient_by_axis_microvolt_per_K": {"best conducting": {"300 K": [-681, -483, -286, -107], "600 K": [-748, -550, -352, -157], "900 K": [-778, -579, -381, -182]}, "second": {"300 K": [-670, -472, -274, -82], "600 K": [-729, -531, -333, -137], "900 K": [-762, -564, -365, -167]}, "third": {"300 K": [null, null, null, null], "600 K": [null, null, null, null], "900 K": [null, null, null, null]}}, "conductivity_over_relaxation_time_1e18_per_ohm_m_s": {"300 K": [0.0069, 0.069, 0.68, 5.8], "600 K": [0.0051, 0.051, 0.51, 4.4], "900 K": [0.0038, 0.038, 0.38, 3.4]}, "conductivity_over_relaxation_time_by_axis_1e18_per_ohm_m_s": {"best conducting": {"300 K": [0.014, 0.14, 1.4, 13], "600 K": [0.011, 0.11, 1.1, 9.7], "900 K": [0.0084, 0.084, 0.83, 7.4]}, "second": {"300 K": [0.0062, 0.062, 0.6, 4.8], "600 K": [0.0042, 0.042, 0.41, 3.4], "900 K": [0.0029, 0.029, 0.29, 2.5]}, "third": {"300 K": [null, null, null, null], "600 K": [null, null, null, null], "900 K": [null, null, null, null]}}, "fermi_level_above_the_conduction_band_bottom_eV": {"300 K": [-0.15, -0.09, -0.02, 0.07], "600 K": [-0.35, -0.23, -0.11, 0.03], "900 K": [-0.57, -0.39, -0.21, -0.01]}, "conductivity_mass_in_electron_masses": {"300 K": [4.1, 4.1, 4.2, 4.8], "600 K": [5.5, 5.5, 5.6, 6.4], "900 K": [7.4, 7.4, 7.4, 8.4]}, "seebeck_mass_in_electron_masses": {"300 K": [4.2, 4.1, 4.1, 3.6], "600 K": [3.5, 3.5, 3.4, 3.1], "900 K": [2.9, 2.9, 2.9, 2.7]}, "highest_power_factor_over_relaxation_time_1e10_W_per_m_K2_s": {"300 K": 7.2, "600 K": 11, "900 K": 11}, "doping_at_that_power_factor_per_cm3": {"300 K": 4e+20, "600 K": 7e+20, "900 K": 8e+20}, "seebeck_coefficient_at_that_power_factor_microvolt_per_K": {"300 K": -168, "600 K": -184, "900 K": -196}, "gap_of_these_bands_eV": 4.27}, "ground_state": {"method": "r²SCAN+rVV10", "program": "dft", "energy_above_hull_meV_per_atom": 351, "magnetic_order": "none"}, "notes_on_the_results": {"notes": ["The bands are r²SCAN's, corrected by a fit to HSE06's own levels at 37 k-points. Near the edges the fit misses a point that is left out of it by about 5 meV, on average.", "The bands have a gap of 4.27 eV, against a gap of 2.87 eV in r²SCAN with spin–orbit coupling.", "The sums count the calculated bands' states within 1.2 eV of the band edges, with BoltzTraP2's limit on the Fermi function's argument (fd._FD_XMAX) set to 60. For the second set, our script finds the mean squared velocity at each energy in bins of 0.005 meV, on up to eight randomly shifted k-meshes.", "BoltzTraP2 interpolated the bands from 342 k-points that symmetry leaves distinct, and misses further points near the edges by about 1 meV. The crystal's lattice planes lie up to 15.4 Å apart, so each k-point near a band edge was put on a line of 16 across the zone, at right angles to those planes. As a check, the sums were repeated with lines of half as many, and with a Fourier series that is smoother from one line to the next, each time with other random shifts. That changes the given tables of Seebeck coefficients and conductivities by 3% or less, with a coefficient's size taken as at least 86 μV/K and at most 500. Any that it changes by over 5%, or doesn't give, is null, as is an axis's coefficient wherever its conductivity is. So is any mass or power factor that rests on one, or itself changes by over 10%, or whose best doping isn't settled. The values along an axis are null wherever it conducts under 2% as well as the best, since the fit's errors of a few meV can exceed the bands' own dispersion along it.", "The values without an axis are for grains of all orientations side by side. In so low a symmetry the axes are the conductivity's principal ones, which are found anew at each doping and temperature. It can conduct under 5% as well along the third as it does at best, so the coefficient there is of little use.", "The remaining notes are on the crystal's structure and ground state.", "Its volume ends 5% smaller than in the measured structure from which it began."]}, "run_times": {"this_property": ["r²SCAN single point (42 atoms, 20 k-points): 26 s on 4 vCPUs (AMD EPYC).", "r²SCAN single point (42 atoms, 96 k-points): 25 s on 16 vCPUs (AMD EPYC).", "r²SCAN single point with band energies, 3 runs (42 atoms, 20 k-points): from 11 s (bands at 10 k-points) to 26 s (bands at 80 k-points) on 16 vCPUs (AMD EPYC), summing to 56 s.", "r²SCAN+SOC single point with band energies, 4 runs (42 atoms, 20 k-points): from 18 s (bands at 7 k-points) to 99 s (bands at 72 k-points) on 16 vCPUs, summing to 4.0 min.", "Gaussian-process model of a hybrid's correction to the bands, 3 runs: 1 to 2 s each on 4 vCPUs (AMD EPYC), summing to 4 s.", "HSE06+SOC single point with band energies, 4 runs (42 atoms, 12 k-points, light settings): from 3.7 min (bands at 9 k-points) to 6.1 min (bands at 6 k-points) on 32 vCPUs (Intel Xeon), summing to 17 min.", "r²SCAN+SOC single point with band energies, 4 runs (42 atoms, 20 k-points): from 2.8 min (bands at 70 k-points) to 3.4 min (bands at 69 k-points) on 16 vCPUs (Intel Xeon), summing to 13 min.", "BoltzTraP2, band interpolation and Boltzmann transport, 3 runs (42 atoms, 36 bands): from 22 s (190 irreducible k-points) to 51 s (342 irreducible k-points) on 4 vCPUs (AMD EPYC), summing to 1.9 min.", "Together these used 14 vCPU-hours."]}}